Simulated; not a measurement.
{"formula": "Rb2YScTe4", "space_group": "P2/m", "property": "doping limits", "method": {"name": "r²SCAN+rVV10 supercells of the charged native defects, at one k-point, corrected for their size, and set against HSE06's band edges", "program": "VASP 6.6.1, with our DFT code for the band edges and the permittivity, and pydefect 0.10.1 for the correction", "known_error": "Where two crystals' limits differed by 0.75 eV or more, the one with the lower value had reached the higher measured carrier density in 26 of 26 p-type pairs, mostly against three oxides, and 36 of 47 n-type ones, and in wide gaps the limits can be too hopeful by 0.7 eV or more."}, "notes": ["A limit is the Fermi level at which the first of these native defects costs nothing, and says nothing of whether a dopant dissolves or is shallow.", "The remaining notes are on the crystal's structure and ground state.", "The gap in r²SCAN+rVV10 is typically 20 to 30% too narrow, by our tests.", "With spin–orbit coupling a gap in r²SCAN+rVV10 is usually too narrow, so it needn't be nearer the real one than the gap without."], "caution": "Some of these results are doubtful; see the notes after them.", "values": {"host_band_gap_eV": 1.76, "p_type_limit_above_valence_band_eV": -0.64, "n_type_limit_below_conduction_band_eV": -0.8, "growth_for_these_limits": "the best for each doping"}, "structure": {"cell": {"a": 7.622, "b": 4.396, "c": 8.789, "beta": 106.77}, "sites": [["Rb", "1a", 0, 0, 0], ["Rb", "1e", 0.5, 0.5, 0], ["Y", "1f", 0, 0.5, 0.5], ["Sc", "1g", 0.5, 0, 0.5], ["Te", "2m", 0.2433, 0, 0.6993], ["Te", "2n", 0.2786, 0.5, 0.306]], "relaxed_in": "r²SCAN+rVV10", "starting_structure": "a calculated one from the Alexandria database"}, "ground_state": {"method": "r²SCAN+rVV10", "program": "our DFT code", "energy_above_hull_meV_per_atom": 8, "magnetic_order": "none"}, "notes_on_the_results": {"notes": ["The limits are from vacancies of Rb, Y, Sc and Te; interstitial Rb, Y, Sc and Te; the antisites Te on Rb, Te on Y, Te on Sc, Rb on Te, Y on Te, Y on Rb, Sc on Te, Sc on Rb and Rb on Y. Net charges are in brackets, with any spin. With its electrons paired, each is taken at its usual charges, or, if it has none, at growing charges of both signs, up to one that is too great for it, and beyond 4 only as far as its ions' full charges lead. Unpaired electrons are tried where one of those states has a level for them. A listed state needn't be the defect's stable one anywhere in the gap, and at a high charge may include carriers that the host traps beside it. The supercell has 48 atoms, and its images lie 9.8 Å apart. There, at one mean-value k-point, away from Γ, VASP relaxed 149 defect structures with PBEsol, and then, with r²SCAN+rVV10, each defect's best at each charge that it held. A relaxation stops, often at its first step in the second functional, once it is predicted to gain under 4 meV more in the first or 8 meV in the second, and that gain is counted. One that runs out of steps may have up to 50 meV left. The size correction (after Kumagai and Oba) uses a static permittivity of 7.7 to 15.2 by axis.", "Aligned by the mean electrostatic potential, HSE06's valence-band top lies 0.20 eV below r²SCAN+rVV10's, and its conduction-band bottom 0.25 eV above r²SCAN+rVV10's, whose gap is 1.31 eV with the supercell's settings. These values leave out spin–orbit coupling, which narrows the ground state's gap by 0.29 eV. The chemical potentials are bounded by the crystal's competing phases, calculated in our DFT code with r²SCAN+rVV10 at 0 K. Any lower form of its own formula is ignored. These energies put the crystal 8 meV per atom above its competing phases of other formulas, which is within the functional's error, so it is taken as level with them, which narrows the chemical potentials' range or fixes them.", "p-type limit: −0.64 eV, counted from the valence-band top into the gap, and so inside the band. Only with the Fermi level there would the Te vacancy (2+), Y on Rb (2+) and Te on Y (+) cost nothing. This is with chemical potentials, counted from the elements at 0 K, of −1.87 eV for Rb, −4.13 eV for Y, −3.39 eV for Sc and −0.32 eV for Te, in equilibrium with solid RbScTe₂ (structure by analogy) and solid RbYTe₂ (structure by analogy). The limit depends on how stable solid RbYTe₂ really is, for which only a predicted structure was used.", "In that growth, with the Fermi level at the valence-band top, the formation energies, in the order in which the donors would pin it, are 1.29 eV for the Te vacancy (2+), 1.29 eV for Y on Rb (2+), 0.64 eV for Te on Y (+), 0.81 eV for Te on Sc (+), 1.66 eV for Sc on Rb (2+), 2.67 eV for Rb on Te (3+), 2.87 eV for interstitial Sc (3+), 3.52 eV for interstitial Y (3+), 1.23 eV for Te on Rb (+), 6.52 eV for Sc on Te (5+), 6.98 eV for Y on Te (5+), 5.60 eV for Sc on Te (4+, spin 1/2), 6.10 eV for Y on Te (4+, spin 1/2), 3.33 eV for interstitial Sc (2+, spin 1/2), 5.57 eV for Sc on Te (3+, spin 1), 3.80 eV for Rb on Te (2+, spin 1/2), 6.07 eV for Y on Te (3+, spin 1), 4.15 eV for interstitial Y (2+, spin 1/2), 2.17 eV for interstitial Rb (+), 2.28 eV for the Te vacancy (+, spin 1/2), 2.43 eV for Y on Rb (+, spin 1/2), 2.49 eV for Sc on Rb (+, spin 1/2), 5.80 eV for Sc on Te (2+, spin 3/2), 6.69 eV for Y on Te (2+, spin 1/2), 5.43 eV for Rb on Te (+), 6.69 eV for Sc on Te (+, spin 1) and 8.06 eV for Y on Te (+, spin 1). Where a defect costs more at a greater charge, by these energies it never takes that charge with the Fermi level in the gap. Around the Te vacancy (2+), its 2 nearest Sc (at first 2.99 Å away) move about 0.4 Å outwards, its nearest Y (at first 3.08 Å away) moves about 0.35 Å outwards, and its 3 nearest Rb (at first 3.56 to 3.64 Å away) move by up to 0.1 Å outwards and 0.2 Å inwards.", "n-type limit: −0.80 eV, counted from the conduction-band bottom into the gap, and so inside the band. Only with the Fermi level there would the Rb vacancy (−) and Rb on Y (2−) cost nothing. This is with chemical potentials, counted from the elements at 0 K, of −0.46 eV for Rb, −0.83 eV for Y, −0.08 eV for Sc and −2.68 eV for Te, in equilibrium with solid RbScTe₂ (structure by analogy), solid RbYTe₂ (structure by analogy), solid Rb₂Te from the Materials Project and solid Sc₂Te from the Materials Project. The limit depends on how stable solid RbScTe₂ really is, for which only a predicted structure was used.", "In that growth, with the Fermi level at the conduction-band bottom, the formation energies, in the order in which the acceptors would pin it, are 0.80 eV for the Rb vacancy (−), 1.61 eV for Rb on Y (2−), 2.89 eV for the Sc vacancy (3−), 2.97 eV for the Y vacancy (3−), 4.74 eV for Te on Rb (3−), 4.05 eV for the Y vacancy (2−, spin 1/2), 6.34 eV for Te on Sc (3−), 6.57 eV for Te on Y (3−), 4.55 eV for interstitial Te (2−), 6.64 eV for Te on Sc (2−, spin 1/2), 6.75 eV for Te on Y (2−, spin 1/2), 3.80 eV for Sc on Te (−), 4.10 eV for Te on Rb (−), 4.18 eV for interstitial Te (−, spin 1/2), 4.57 eV for Y on Te (−), 6.79 eV for Te on Y (−) and 6.79 eV for Te on Sc (−). Where a defect costs more at a greater charge, by these energies it never takes that charge with the Fermi level in the gap. Around the Rb vacancy (−), its 6 nearest Te (at first 3.64 Å away) move by under 0.05 Å on average, and its 6 nearest Rb (at first 4.40 Å away) move about 0.15 Å inwards.", "Te on Rb (3+), Te on Rb (2+), Te on Y (3+), Te on Y (2+), Te on Sc (3+) and Te on Sc (2+) are left out, since each doesn't hold that charge here, and takes electrons from the valence band or from distant atoms. The Te vacancy (2−), the Te vacancy (−), Te on Rb (2−), Te on Y (5−), Te on Y (4−), Te on Sc (5−), Te on Sc (4−), Rb on Te (−), Y on Te (3−), Y on Te (2−), Sc on Te (3−) and Sc on Te (2−) are left out, since each doesn't hold that charge here, and gives electrons to the conduction band or to distant atoms. Whether a defect holds a charge was tested only in PBEsol or r²SCAN, so a state that is left out might be held with the Fermi level between r²SCAN's band edge and HSE06's. Both limits lie beyond r²SCAN's own band edges, so such a state could pin the Fermi level sooner. A hole or an electron in a wide orbital that is made of a band's own states is taken to move with that band's edge from r²SCAN to HSE06. The formation energies above include that change, which is 0.50 eV for Rb on Te (+), 0.25 eV for Rb on Te (2+, spin 1/2), 0.25 eV for Y on Te (+, spin 1), 0.20 eV for the Y vacancy (2−, spin 1/2), 0.50 eV for Y on Te (−) and 0.50 eV for Sc on Te (−). Far inside a band, a charge state that wasn't calculated can form first. So may one that the defect doesn't hold at the band's edge. Such a limit can therefore be too hopeful, by up to about 1 eV."]}, "run_times": {"this_property": ["Our DFT code, r²SCAN single point, 2 runs (8 atoms): 12 s (36 k-points) and 16 s (140 k-points) on 4 vCPUs (Intel Xeon).", "Our DFT code, r²SCAN single point with band energies (8 atoms, 36 k-points, bands at 96 k-points): 5 s on 16 vCPUs (AMD EPYC).", "Our DFT code, r²SCAN single point with band energies, 2 runs (8 atoms): 12 s (36 k-points, bands at 21 k-points) and 15 s (72 k-points, bands at 4 k-points) on 4 vCPUs (Intel Xeon).", "Our DFT code, HSE06 single point with band energies (8 atoms, 48 k-points, bands at 2 k-points): 2.4 min on 16 vCPUs (Intel Xeon).", "Our DFT code, r²SCAN DFPT Γ-point phonons, permittivity and Born charges with their ground state (8 atoms, 80 k-points, further k-points of its own for the field's response): 43 s on 16 vCPUs (AMD EPYC).", "pydefect, finite-size charge corrections, 198 runs: 2 to 5 s each on 4 vCPUs, summing to 11 min.", "Its runs, timed or not, include those on the perfect crystal, and any on an element, but not those behind its hull of competing phases."]}}